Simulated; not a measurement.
{"formula": "MgCdSnCl6", "space_group": "P-31c", "property": "electric field gradients and quadrupole couplings", "method": {"name": "r²SCAN+rVV10", "program": "dft", "known_error": "In our tests on 74 crystals, 83 quadrupole couplings of various elements lay typically 10% from the measured ones, and within 25% four times in five, though small ones can be far off."}, "notes": ["The gradients are for atoms at rest. Vzz is the tensor's principal value of largest size. A coupling is the size of eQVzz/h, for the isotope's tabulated quadrupole moment Q (Stone, IAEA, INDC(NDS)-0833, 2021).", "Spin–orbit coupling is left out, which can move the gradients at and beside Sn. In our tests it moved some heavy elements' by next to nothing, and Bi's in Bi₂Se₃ by over half.", "The remaining notes are on the crystal's structure and ground state.", "The gap of a halide in r²SCAN+rVV10 is typically 25 to 35% too narrow, by our tests."], "values": {"sites": {"Mg": {"Vzz_1e21_V_per_m2": 0.012, "asymmetry": 0.0, "isotope": "25Mg", "quadrupole_coupling_size_MHz": 0.057, "highest_NQR_line_MHz": 0.017}, "Cd": {"Vzz_1e21_V_per_m2": 1.23, "asymmetry": 0.0}, "Sn": {"Vzz_1e21_V_per_m2": -0.26, "asymmetry": 0.0}, "Cl": {"Vzz_1e21_V_per_m2": -8.78, "asymmetry": 0.59, "Vzz_axis": "at 80° to its shortest bond (to Mg)", "isotope": "35Cl", "quadrupole_coupling_size_MHz": 17.3, "highest_NQR_line_MHz": 9.16}}}, "structure": {"cell": {"a": 6.58, "c": 12.144}, "sites": [["Mg", "2c", "1/3", "2/3", 0.25], ["Cd", "2d", "2/3", "1/3", 0.25], ["Sn", "2b", 0, 0, 0], ["Cl", "12i", 0.0136, 0.3647, 0.1313]], "relaxed_in": "r²SCAN+rVV10", "starting_structure": "a calculated one from the Alexandria database"}, "ground_state": {"method": "r²SCAN+rVV10", "program": "dft", "energy_above_hull_meV_per_atom": 31, "magnetic_order": "none"}, "notes_on_the_results": {"notes": ["By Löwdin's projections, Cl's p orbital along the axis of Vzz holds 1.96 electrons, and the two across it 1.84 each on average. These counts move charge from anions to cations, so they compare only between sites with like neighbours, and to about 0.03 electron. In our tests an imbalance of under 0.2 electron followed the gradient poorly."]}, "run_times": {"this_property": ["r²SCAN+rVV10 single point with electric field gradients (18 atoms, 108 k-points): 10 s on 16 vCPUs (Intel Xeon).", "r²SCAN+rVV10 single point (18 atoms, 108 k-points): 21 s on 16 vCPUs (Intel Xeon).", "Together these used 8.3 vCPU-minutes."]}}